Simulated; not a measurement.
{"formula": "NiS6F2", "space_group": "C2/m", "property": "electronic permittivity and Born charges", "method": {"name": "HSE06 perturbation theory, with the ions held, on the structure from r²SCAN+rVV10", "program": "dft", "known_error": "In our tests of HSE06 on 19 crystals without moments, the electronic permittivity was typically 2% from the measured one, and at worst 35% too low."}, "notes": ["The indices and the reflectance, at normal incidence, hold well below the gap and above the vibrations, and the polarisability is by Clausius and Mossotti's relation. A single permittivity is a mean over directions, and the single index and the reflectance follow from the mean electronic permittivity. The principal indices are listed lowest first, and the birefringence is their spread.", "Tensors have x along a and y in the plane of a and b, and a Born tensor is that of the atom at its site's listed position, with a row for each direction of the field. An element's sites are numbered in the structure's order.", "The structure's stability wasn't tested in HSE06.", "The remaining notes are on the crystal's structure and ground state.", "The gap in r²SCAN+rVV10 is typically 20 to 30% too narrow, by our tests."], "caution": "Some of these results are doubtful; see the notes after them.", "values": {"electronic_permittivity": 4.47, "refractive_index": 2.11, "principal_refractive_indices": [1.832, 2.032, 2.434], "birefringence": 0.602, "reflectance_below_the_gap": 0.128, "electronic_polarisability_Å3_per_formula_unit": 21.5, "electronic_permittivity_tensor": [[5.37, 0, 1.06], [0, 4.13, 0], [1.06, 0, 3.92]], "born_charges_e": [{"site": "Ni", "mean": 1.19, "tensor": [[1.11, 0, 0.68], [0, 1.65, 0], [0.49, 0, 0.82]]}, {"site": "S1", "mean": -0.03, "tensor": [[-0.45, 0, -0.25], [0, 0.37, 0], [-0.35, 0, 0]]}, {"site": "S2", "mean": 0.35, "tensor": [[0.49, 0.36, 0.06], [0.29, 0.4, -0.06], [0.16, -0.1, 0.15]]}, {"site": "F", "mean": -1.26, "tensor": [[-1.08, 0, -0.21], [0, -2.0, 0], [-0.22, 0, -0.7]]}]}, "structure": {"cell": {"a": 7.801, "b": 11.214, "c": 4.044, "beta": 108.67}, "sites": [["Ni", "2a", 0, 0, 0], ["S", "4i", 0.2446, 0, 0.4552], ["S", "8j", 0.1214, 0.3534, 0.6883], ["F", "4g", 0, 0.1592, 0]], "relaxed_in": "r²SCAN+rVV10", "starting_structure": "a calculated one from the Open Quantum Materials Database"}, "ground_state": {"method": "r²SCAN+rVV10", "program": "dft", "energy_above_hull_meV_per_atom": 211, "magnetic_order": "none"}, "notes_on_the_results": {"notes": ["Where the gap without exact exchange is narrow or closed, as it is here, HSE06's electronic permittivity can be far off.", "The remaining notes are on the crystal's structure and ground state.", "The crystal's relaxation began in space group P-1 with 9 atoms in the primitive cell, and ended within 0.03 Å of the higher symmetry of space group C2/m."]}, "run_times": {"this_property": ["HSE06 single point (9 atoms, 54 k-points): 14 s on 16 vCPUs (AMD EPYC).", "HSE06 DFPT permittivity and Born charges with their ground state (9 atoms, 54 k-points, further k-points of its own for the field's response): 95 s on 16 vCPUs (AMD EPYC).", "Together these used 29 vCPU-minutes."]}}